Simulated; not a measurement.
{"formula": "AuAlTe2", "space_group": "P4_2/m", "property": "point defect", "of": {"defect": "N on Te's site"}, "method": {"name": "HSE06 supercell at one k-point, with the atoms held where r²SCAN+rVV10 left them after a search in PBEsol, and corrected for its size", "program": "VASP 6.6.1, with our DFT code for the band gap and the permittivities, and pydefect 0.10.1 for the correction", "known_error": "Only two deep acceptors' levels were checked, which were 0.06 and 0.13 eV deeper than measured; it binds localised holes less deeply than our study in r²SCAN, by up to 2 eV in the widest gaps."}, "notes": ["Charges from +1 to −1 were calculated, in a supercell of 48 atoms whose images lie 11.1 Å apart. There, at one mean-value k-point, away from Γ, VASP relaxed 13 defect structures with PBEsol, and then, with r²SCAN+rVV10, the best at each charge that the defect held. A relaxation stops, often at its first step in the second functional, once it is predicted to gain under 4 meV more in the first or 8 meV in the second, and that gain is counted. One that runs out of steps may have up to 50 meV left. The size correction (after Kumagai and Oba) uses a static permittivity of 7.0 to 8.6 by axis.", "The remaining notes are on the crystal's structure and ground state.", "The gap in r²SCAN+rVV10 is typically 20 to 30% too narrow, by our tests."], "caution": "Some of these results are doubtful; see the notes after them.", "values": {"host_band_gap_eV": 2.42, "stable_charges": [1, -1], "further_charges_may_be_stable": true, "transition_levels": [{"charges": "+1/-1", "above_valence_band_eV": 0.71, "below_conduction_band_eV": 1.71}]}, "structure": {"cell": {"a": 6.32, "c": 6.654}, "sites": [["Au", "2c", 0, 0.5, 0], ["Al", "2e", 0, 0, 0.25], ["Te", "4j", 0.2675, 0.19, 0]], "relaxed_in": "r²SCAN+rVV10", "starting_structure": "a calculated one from the Alexandria database"}, "ground_state": {"method": "r²SCAN+rVV10", "program": "our DFT code", "energy_above_hull_meV_per_atom": 64, "magnetic_order": "none"}, "notes_on_the_results": {"notes": ["VASP then ran HSE06 on four of the defect's structures and on the perfect cell, with the atoms held. Those are the states that were stable in r²SCAN or might become so, and the hybrid hasn't tested any other charge. The valence-band top is the perfect cell's highest level, moved by r²SCAN's step from its k-point to the true top, and the gap of 2.4 eV is HSE06's by our DFT code. These values leave out spin–orbit coupling, which narrows the ground state's gap by 0.07 eV.", "As the Fermi level rises through the gap, the defect's charge goes from +1 to −1. (+1/−1) lies 0.71 eV above the valence-band top and 1.71 eV below the conduction-band bottom. It takes more than one electron at once, but there the charge 0 lies 0.10 eV higher, so near that a negative U isn't shown.", "Counting from the valence-band top, the study from r²SCAN+rVV10's energies, in the same gap, has (+1/0) at 0.52 eV; (0/−1) at 0.71 eV. That study's energy at a charge of 0 isn't plain r²SCAN's, whose self-interaction tends to spread a carrier. The trapped hole's energy is taken from its orbital, as calculated in the same structure without that carrier.", "At a charge of −1, it has 2 Al at 1.78 Å and 1 Au at 2.07 Å, where Te had 1 Au at 2.59 Å and 2 Al at 2.66 Å, and lies 1.4 Å off the site, and 2 Au atoms have moved 1.3 to 1.4 Å towards the defect's site. At a charge of +1, it has 2 Al at 1.84 Å and 1 Au at 2.14 Å, where Te had 1 Au at 2.59 Å and 2 Al at 2.66 Å, and lies 2.7 Å off the site, and one Au atom has moved 1.5 Å off its site.", "With self-interaction taken out, the study in r²SCAN traps a hole 0.71 eV from the valence-band top, at a charge of 0. Methods can differ by half an eV or more on such a carrier, even on one structure.", "At a charge of +1 at least one starting structure didn't settle, or rearranged the whole cell, and is left out.", "At a charge of +1 it has moved so far that it is really an interstitial beside a vacancy. Only the nearest neighbours are listed, so longer bonds may be left out.", "HSE06 often makes so wide a gap too narrow, by a few tenths of an eV or, in the widest, by over 2 eV, so levels may lie further from one edge or both than is given, and one just inside the true gap may be missed.", "The remaining notes are on the crystal's structure and ground state.", "Another structure of this formula, one from OQMD in space group Ibam, lies 56 meV per atom below the crystal."]}, "run_times": {"this_property": ["Our DFT code, r²SCAN single point, 2 runs (8 atoms): 6 s (36 k-points) and 13 s (144 k-points) on 4 vCPUs (AMD EPYC).", "Our DFT code, r²SCAN single point with band energies, 5 runs (8 atoms): from 7 s (36 k-points, bands at 15 k-points) to 17 s (5×5×5 k-mesh, bands at 4 k-points) on 4 vCPUs, summing to 57 s.", "Our DFT code, HSE06 single point with band energies (8 atoms, 32 k-points, bands at 1 k-point): 31 s on 16 vCPUs (AMD EPYC).", "Our DFT code, r²SCAN DFPT Γ-point phonons, permittivity and Born charges with their ground state (8 atoms, 54 k-points, further k-points of its own for the field's response): 28 s on 16 vCPUs (AMD EPYC).", "pydefect, finite-size charge corrections, 17 runs: 2 to 3 s each on 4 vCPUs (AMD EPYC), summing to 46 s.", "Its runs, timed or not, include those on the perfect crystal, and the semilocal search for the defect's structures."]}}